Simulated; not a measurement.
{"formula": "Zr4InGeN2", "space_group": "P-6m2", "property": "optical response and colour of a metal", "method": {"name": "r²SCAN", "program": "dft", "known_error": "In our tests on 21 metals, its reflectance near 633 nm missed the measured one by 4 percentage points in the median, but by 19 to 28 in copper, TiN and AuAl₂, and in an earlier test by 38 in VN."}, "notes": ["The spectrum is that of independent particles, without local fields or spin–orbit coupling. The free electrons' damping isn't calculated, but taken as 0.1 eV. The transitions between bands are smeared by 0.1 eV, and their lifetimes, which would smooth peaks and dips, are left out.", "A reflectance is a flat surface's at normal incidence, and the colour is that of its mirror reflection in daylight. They and ε are means over polarisations. The film is free-standing and has that mean ε, and the sunlight is AM1.5G. The sphere is far smaller than the wavelength, and a value for a range is a mean over photon energy.", "The lowest plasmon is taken as the first energy at which ε₁ rises through zero with an ε₂ under 2, or under 5 if that zero is sharp. The strongest peak of energy loss can lie far higher. Over 8 eV ε₁ often grazes zero, so the plasmon can be many eV wide, and another zero could have counted. Its energy hasn't been tested against measurement."], "structure": {"cell": {"a": 3.292, "c": 14.212}, "sites": [["Zr", "2g", 0, 0, 0.3503], ["Zr", "2h", "1/3", "2/3", 0.1745], ["In", "1a", 0, 0, 0], ["Ge", "1d", "1/3", "2/3", 0.5], ["N", "2i", "2/3", "1/3", 0.2612]], "relaxed_in": "r²SCAN", "starting_structure": "a calculated one from the Open Quantum Materials Database"}, "values": {"unscreened_plasma_energy_of_free_electrons_eV": 4.19, "least_unscreened_plasma_energy_over_polarisations_eV": 2.72, "polarisation_of_plasmon_and_onset": "across c", "lowest_plasmon_eV": 14.76, "interband_onset_eV": null, "reflectance_percent": {"450 nm": 53, "550 nm": 53, "633 nm": 54, "650 nm": 54}, "permittivity_at_633_nm": {"ε1": 0.52, "ε2": 21}, "interband_ε2": {"0.5 eV": 57, "0.75 eV": 50, "1 eV": 36, "1.25 eV": 28, "1.5 eV": 19, "2 eV": 21, "3 eV": 14, "5 eV": 7.4}, "colour_CIELAB": {"L*": 78, "a*": 1, "b*": 0, "C*": 1}, "sunlight_absorbed_by_an_opaque_piece_percent": 42, "daylight_through_a_10_nm_film_percent": 24, "width_of_hyperbolic_range_eV": 0.0, "absorption_of_a_small_sphere_in_water_um2_per_um3": {"400 to 700 nm": 15, "700 to 1350 nm": 5.8}, "mean_interband_ε2_from_800_to_2500_nm": 37}, "ground_state": {"method": "r²SCAN", "program": "dft", "energy_above_hull_meV_per_atom": 98, "magnetic_order": "none"}, "notes_on_the_results": {"notes": ["The free electrons' plasma energy is 4.19 eV (4.8 across c and 2.7 along c). The plasmon is given for light polarised across c, where the crystal conducts best. That polarisation's ε₁ first rises through zero at 5.11 eV, but with an ε₂ of 6.2 that is too damped to count as a plasmon. The lowest zero that is sharp, or has little loss, is the plasmon at 14.76 eV.", "Up to 8 eV, the mean ε₂ of the transitions between bands has a local peak of 8.6 at 6.5 eV. For light polarised across c, the ε₂ of the transitions between bands is already over 1 at 0.3 eV, the lowest energy that is looked at, so no onset is given. A clear window, in which it stays under 1 just above the plasmon, is looked for only where the plasmon lies under 5 eV.", "At 633 nm, by axis, ε is −2.0 + 23i across c and 5.6 + 18i along c. Depending on the polarisation, it reflects 57% across c and 48% along c, a contrast of 9 points.", "The absorption of a small sphere of it in water has no strong, clear peak between 0.5 and 5 eV, but rises to 57 μm² per μm³ by 5 eV. The sphere's plasmon needs ε₁ near −3.5 and a small ε₂.", "From 1.48 eV to 3.15 eV, ε₁ is negative for one polarisation and positive for another, and that is the widest of several such stretches. But to count as hyperbolic it has to be larger in size than ε₂ in both, and no such range is 0.05 eV wide. Within that stretch it comes nearest at 2.59 eV, where ε is −5.0 + 17i across c and 4.9 + 16i along c."]}, "run_times": {"this_property": ["r²SCAN single point with independent-particle optics (8 atoms, 507 k-points, 105 bands, k·p interpolation between the k-points): 59 s on 4 vCPUs (AMD EPYC)."]}}